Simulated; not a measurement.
{"formula": "NbNi3", "space_group": "Pmmn", "property": "relaxed structure and ground state", "method": {"name": "r²SCAN0", "program": "dft", "in_general": "The crystal is relaxed with density functional theory in a plane-wave PAW code, using r²SCAN0, a hybrid of r²SCAN with a quarter of exact exchange, with spin. DFT starts from a learned potential's guess (PET-MAD or PET-OMat) where that lies near the starting structure, and from the starting structure too where the guess goes far. A few collinear magnetic orders are tried wherever a moment survives, and the relaxation keeps the starting symmetry unless such an order lowers it. All this is at 0 K, for perfectly ordered crystals, without zero-point energy, spin–orbit coupling, a Hubbard U or long-range dispersion forces. Here r²SCAN relaxes each crystal first and searches its magnetic orders. r²SCAN0 then relaxes it again on a coarser k-mesh, and its energy is corrected to the usual mesh by the change that r²SCAN shows between the two. In HSE06, where we tested it, that leaves an error of about 2 meV per atom in an insulator, and up to 20 in a metal. Where both functionals give a crystal no moments and a gap of over 0.15 eV, and r²SCAN shows that the coarser mesh displaces its structure, that is corrected in the same way.", "caveats": ["Elemental Ni's magnetic order and energy are in doubt, since its d orbitals have several states. In our tests in HSE06, a ferromagnet of lower symmetry lay 0.05 eV per atom below the cubic one that was compared."]}, "notes": ["r²SCAN0 began from r²SCAN's result, and ran on a coarser k-mesh. Its energy is corrected to the usual mesh by the change that r²SCAN shows between the two, which in a metal leaves it uncertain by 5 to 20 meV per atom.", "Elemental Ni's magnetic order and energy are in doubt, since its d orbitals have several states. In our tests in HSE06, a ferromagnet of lower symmetry lay 0.05 eV per atom below the cubic one that was compared."], "values": {"volume_Å3_per_atom": 11.73, "density_g_per_cm3": 9.52, "formation_energy_eV_per_atom": -0.083, "band_gap_eV": 0.0, "magnetic_order": "none"}, "structure": {"origin_choice": 2, "cell": {"a": 4.198, "b": 4.997, "c": 4.474}, "sites": [["Nb", "2a", 0.25, 0.25, 0.1508], ["Ni", "2b", 0.25, 0.75, 0.1791], ["Ni", "4e", 0.25, 0.0005, 0.6591]], "relaxed_in": "r²SCAN0", "starting_structure": "a measured one from the Crystallography Open Database", "before_relaxation": {"space_group": "Pmmn", "origin_choice": 2, "cell": {"a": 4.25, "b": 5.11, "c": 4.54}, "sites": [["Nb", "2a", 0.25, 0.25, 0.167], ["Ni", "2b", 0.25, 0.75, 0.167], ["Ni", "4e", 0.25, 0, 0.667]]}}, "measured": ["Measured at an unlisted temperature: a = 4.250 Å, b = 5.110 Å and c = 4.540 Å (Zhurnal Neorganicheskoi Khimii 3, 1626, 1958; COD 1522733). The relaxed volume is 4.8% smaller. In the measured cell, the relaxed fractional coordinates put every atom within 0.08 Å of its measured place."], "notes_on_the_results": {"notes": ["Relaxed NbNi₃: space group Pmmn, 8 atoms in the primitive cell, 11.73 Å³ per atom, 9.52 g/cm³", "Neighbours: Nb has 12 Ni at 2.50 to 2.59 Å [anticuboctahedron]. Ni1 has 8 Ni (2 at 2.49, 4 at 2.55 and 2 at 2.64 Å) and 4 Nb (2 at 2.50 and 2 at 2.57 Å) [anticuboctahedron]. Ni2 has 8 Ni at 2.49 to 2.64 Å and 4 Nb (1 at 2.53 and 3 at 2.59 Å) [anticuboctahedron]. The shortest Nb–Nb distance is 3.53 Å.", "Formation energy: −0.083 eV per atom, from bcc Nb (space group Im-3m) and fcc Ni (space group Fm-3m, antiferromagnetic in the lowest state that our search found in r²SCAN0, unlike the real metal).", "Magnetism: no moments. No lower state with moments came from a search in r²SCAN, or from a start with high spins in r²SCAN0.", "r²SCAN had relaxed the crystal to 12.04 Å³ per atom.", "Band gap (r²SCAN0): none, so it is a metal."]}, "run_times": {"this_calculation": ["r²SCAN single point, 13 runs (8 atoms): from 11 s (128 k-points) to 28 s (896 k-points) on 4 vCPUs, summing to 4.0 min.", "r²SCAN single point (16 atoms, 168 k-points, spin-polarised, light settings): 9 s on 16 vCPUs (AMD EPYC).", "r²SCAN relaxation, 2 runs (8 atoms): 6 s (420 k-points, 5 steps) and 10 s (896 k-points, 4 steps) on 16 vCPUs (AMD EPYC).", "r²SCAN0 single point, 3 runs (8 atoms, 128 k-points): from 4.6 min to 9.9 min (spin-polarised) on 16 vCPUs, summing to 21 min.", "r²SCAN0 relaxation (8 atoms, 128 k-points, 5 steps): 4.0 min on 16 vCPUs (Intel Xeon).", "Together these used 7.0 vCPU-hours."]}}